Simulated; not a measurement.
{"formula": "ZnSc2O4", "space_group": "Fd-3m", "property": "point defect", "of": {"defect": "interstitial Zn"}, "method": {"name": "r²SCAN supercell at one k-point, searched from several starting structures in PBEsol, relaxed in VASP, given its energies by single points in our DFT code, corrected for its size, and set against HSE06's band edges", "program": "VASP 6.6.1 for the supercells' structures, with our DFT code for their energies, our DFT code for the band edges and the permittivity, and pydefect 0.10.1 for the correction", "known_error": "This sort of defect wasn't checked systematically, but donors' levels deeper than 0.1 eV were 0.4 eV from measured ones on average, and anion vacancies' 0.6 eV; formation energies were 0.5 eV off for Schottky and Frenkel pairs, nearly all in halides, and a like calculation of neutral oxygen vacancies was 0.8 eV off. All those tests but the oxygen vacancies' had VASP's energies for the supercells, and not our DFT code's. The cells weren't relaxed again in our DFT code, which would usually change the energies only slightly."}, "notes": ["Charges from +2 to 0 were calculated, in a supercell of 84 atoms whose images lie 10.7 Å apart. There, at one mean-value k-point, away from Γ, VASP relaxed seven defect structures with PBEsol, and then, with r²SCAN, the best at each charge that the defect held. A relaxation stops, often at its first step in the second functional, once it is predicted to gain under 4 meV more in the first or 8 meV in the second, and that gain is counted. One that runs out of steps may have up to 50 meV left. The size correction (after Kumagai and Oba) uses a static permittivity of 15.5.", "Only its likeliest places were calculated, so a lower one may have been missed. Only the nearest neighbours are listed, so longer bonds may be left out. HSE06 often makes so wide a gap too narrow, by a few tenths of an eV or, in the widest, by over 2 eV, so levels may lie further from one edge or both than is given, and one just inside the true gap may be missed. The edges' error also passes into the formation energies of charged states, and of those with a shallow or localised carrier.", "The remaining notes are on the crystal's structure and ground state.", "The gap in r²SCAN is typically 20 to 30% too narrow, by our tests."], "caution": "Some of these results are doubtful; see the notes after them.", "values": {"host_band_gap_eV": 4.88, "stable_charges": [2, 0], "further_charges_may_be_stable": true, "transition_levels": [{"charges": "+2/0", "above_valence_band_eV": 4.36, "below_conduction_band_eV": 0.52}], "formation_energy_with_fermi_level_at_valence_band_top_eV": {"+2": -4.44, "0": 4.28}, "formation_energy_with_fermi_level_in_mid_gap_eV": 0.44, "growth_for_these_energies": {"favours_the_defect": "most", "chemical_potentials_from_elements_at_0_K_eV": {"Zn": 0.0}, "in_equilibrium_with": ["the phases into which the crystal would decompose, in its place", "elemental Zn"]}, "opposite_growth": {"chemical_potentials_from_elements_at_0_K_eV": {"Zn": -2.17}, "in_equilibrium_with": ["the phases into which the crystal would decompose, in its place", "O₂ gas at 1000 K and 1 bar", "solid ZnO from the Materials Project"], "adds_to_formation_energy_eV": 2.17}}, "structure": {"origin_choice": 2, "cell": {"a": 8.727}, "sites": [["Zn", "8a", 0.125, 0.125, 0.125], ["Sc", "16d", 0.5, 0.5, 0.5], ["O", "32e", 0.2587, 0.2587, 0.2587]], "relaxed_in": "r²SCAN", "starting_structure": "a calculated one from the Open Quantum Materials Database"}, "ground_state": {"method": "r²SCAN", "program": "our DFT code", "energy_above_hull_meV_per_atom": 41, "magnetic_order": "none"}, "notes_on_the_results": {"notes": ["Aligned by the mean electrostatic potential, HSE06's valence-band top lies 0.75 eV below r²SCAN's, and its conduction-band bottom 0.47 eV above r²SCAN's, whose gap is 3.66 eV with the supercell's settings. Unless it is said below, a deep level stays put while those edges move, so its depth changes by that edge's shift.", "The formation energies and levels are from single points in our DFT code with r²SCAN, at the same k-point, on the structures that VASP relaxed: the perfect cell's and the defect's at charges of +2 and 0, and also as the trapped electron distorts it. The elements' energies are our DFT code's too, as the chemical potentials are. The structures, the spins, the orbitals that decide which states count and the relaxation that follows a capture are VASP's. So are r²SCAN's own gap and band edges above.", "The level (+2/0) takes more than one electron at once (negative U), and there the charge +1 lies 0.17 eV higher with its electron self-trapped (and its self-interaction taken out).", "At a charge of +2, it has 3 O at 1.91 to 2.06 Å, and one Zn atom has moved 1.4 Å away from it. At a charge of 0, it has 3 O at 1.99 to 2.10 Å and 1 Zn at 2.21 Å, and one Zn atom has moved 0.9 Å away from it.", "These energies put the crystal 41 meV per atom above its competing phases of other formulas, so it is taken as level with them, which narrows the chemical potentials' range or fixes them.", "The following capture's numbers are only for information, and aren't settled, since one of its two states is never stable. At a charge of +1 the defect can capture a hole from the valence-band top, which frees 4.53 eV. The atoms then move, by 2.4 amu^½ Å in mass-weighted distance, and give 1.25 eV to phonons, so the emission peaks at 3.28 eV. Of that relaxation, 0.34 eV is the correction for the cell's size, mostly for the ions' polarisation beyond it. The motion and its forces are only those within the cell. By the forces that set off that motion, the phonons' mean energy is 62 meV, and so the Huang–Rhys factor is 20. That makes the band 0.65 eV wide at half its height in the cold, and 0.72 eV at 300 K. The two states' parabolas cross 2.2 eV up, which is the classical barrier to capture without light. Any error in HSE06's gap passes into these energies. This capture is at the level (+2/+1), 4.53 eV above the valence-band top and 0.35 eV below the conduction-band bottom. That isn't among the levels above, since the state at a charge of +1 misses being stable by 0.17 eV where it comes nearest. In that state the electron traps itself. It is shared by two Zn, which close from 2.55 to 2.38 Å and hold 26% and 17% of its orbital.", "No run was made at a negative charge, since the search stops where PBEsol shows no level of the defect's own for more electrons, so such a state isn't ruled out.", "With the Fermi level at the valence-band top, the formation energy is 0.09 eV at a charge of +1. By these runs that charge is never stable.", "O₂ is taken as no richer than at 1000 K and 1 bar, and all else is at 0 K. With the Fermi level less than 2.22 eV above the valence-band top its energy is below zero, so it would form until it had pushed the Fermi level back."]}, "run_times": {"this_property": ["Our DFT code, r²SCAN single point, 5 runs: from 3 s (14 atoms, 4×4×4 k-mesh) to 37 s (85 atoms, 1 k-point) on 4 vCPUs, summing to 2.4 min.", "Our DFT code, HSE06 single point (14 atoms, 3×3×3 k-mesh): 9 s on 16 vCPUs (AMD EPYC).", "Our DFT code, r²SCAN single point with band energies, 2 runs (14 atoms, 5×5×5 k-mesh): 6 s (bands at 4 k-points) and 9 s (bands at 16 k-points) on 4 vCPUs (Intel Xeon).", "Our DFT code, r²SCAN DFPT Γ-point phonons, permittivity and Born charges with their ground state (14 atoms, 4×4×4 k-mesh, further k-points of its own for the field's response): 87 s on 4 vCPUs (Intel Xeon Platinum 8375C).", "pydefect, finite-size charge corrections, 13 runs: 2 to 5 s each on 4 vCPUs (AMD EPYC), summing to 35 s.", "Its runs, timed or not, include those on the perfect crystal, and any on an element, but not those behind its hull of competing phases."]}}